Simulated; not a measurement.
{"formula": "HgGe2I4", "space_group": "R-3m", "property": "electric field gradients and quadrupole couplings", "method": {"name": "r²SCAN+rVV10", "program": "dft", "known_error": "These runs use's own PAW data, which differ from the ground state's."}, "notes": ["The gradients are for atoms at rest. Vzz is the tensor's principal value of largest size. A coupling is the size of eQVzz/h, for the isotope's tabulated quadrupole moment Q (Stone, IAEA, INDC(NDS)-0833, 2021). A site's number counts its element's sites in the structure's order.", "Spin–orbit coupling is left out, which can move the gradients at and beside Hg and I. In our tests it moved some heavy elements' by next to nothing, and Bi's in Bi₂Se₃ by over half.", "We haven't compared a gradient at Hg with measurement, so the known error doesn't cover it.", "The remaining notes are on the crystal's structure and ground state.", "The gap of a halide in r²SCAN+rVV10 is typically 25 to 35% too narrow, by our tests.", "With spin–orbit coupling a gap in r²SCAN+rVV10 is usually too narrow, so it needn't be nearer the real one than the gap without."], "values": {"sites": {"Hg": {"Vzz_1e21_V_per_m2": -1.81, "asymmetry": 0.0, "Vzz_axis": "along c", "isotope": "201Hg", "quadrupole_coupling_size_MHz": 17.0, "highest_NQR_line_MHz": 8.49}, "Ge": {"Vzz_1e21_V_per_m2": 0.48, "asymmetry": 0.0, "isotope": "73Ge", "quadrupole_coupling_size_MHz": 2.27, "highest_NQR_line_MHz": 0.378}, "I1": {"Vzz_1e21_V_per_m2": 2.19, "asymmetry": 0.0, "isotope": "127I", "quadrupole_coupling_size_MHz": 36.5, "highest_NQR_line_MHz": 10.9}, "I2": {"Vzz_1e21_V_per_m2": 3.34, "asymmetry": 0.0, "isotope": "127I", "quadrupole_coupling_size_MHz": 55.6, "highest_NQR_line_MHz": 16.7}}}, "structure": {"cell": {"a": 4.196, "c": 49.225}, "sites": [["Hg", "3a", 0, 0, 0], ["Ge", "6c", 0, 0, 0.4297], ["I", "6c", 0, 0, 0.1321], ["I", "6c", 0, 0, 0.2728]], "relaxed_in": "r²SCAN+rVV10", "starting_structure": "a calculated one from the Alexandria database"}, "ground_state": {"method": "r²SCAN+rVV10", "program": "dft", "energy_above_hull_meV_per_atom": 65, "magnetic_order": "none"}, "run_times": {"this_property": ["r²SCAN+rVV10 single point with electric field gradients (7 atoms, 196 k-points): 20 s on 4 vCPUs (Intel Xeon)."]}}